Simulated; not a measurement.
{"series": "Responses to fields and strains: AlN with n B on cation sites, in a cell of 48 formula units, as a film at -3% strain", "what_changes": "the number n", "about": "These values are gathered from the members' own records, and the series may have further members that aren't given here. A pair of members is compared in the methods that have both. The methods disagree on it if two put it in opposite orders, each by more than any stated margin, and it's otherwise too close to tell if one is within that margin. Signs are counted likewise. A percentage is null where the mean size is within the margin. Agreement between methods doesn't show that they're right.", "quantities": [{"quantity": "the wurtzite phase's static permittivity along c", "methods_and_checks": ["DFT, for one domain at 0 K, from structures that the learned potential PET-MAD proposed. Each functional has its own relaxations. Against measurements, the static permittivity of stress-free cells in r²SCAN+rVV10 had errors of −35 to +15% (9 values) in AlN and its alloys."], "members": [{"member": "n = 0 (Al48N48)", "r²SCAN+rVV10": 8.66, "r²SCAN": 8.69, "PBEsol": 9.24, "LDA": 9.0}, {"member": "n = 2 (Al46B2N48)", "r²SCAN+rVV10": 8.89, "r²SCAN": 8.93, "PBEsol": 9.43, "LDA": 9.17}, {"member": "n = 4 (Al44B4N48)", "r²SCAN+rVV10": 9.33, "r²SCAN": 9.4, "PBEsol": 9.74, "LDA": 9.45}, {"member": "n = 8 (Al40B8N48)", "note": "Its own record lists a doubt. The wurtzite phase's ions don't respond linearly to strains of ±0.5% in r²SCAN+rVV10, so its linear values may hold only for much smaller ones.", "r²SCAN+rVV10": 11.3, "r²SCAN": 11.01, "PBEsol": 12.08, "LDA": 10.46}], "agreement": {"margin": 0.05, "all methods": {"on_each_member's_sign": {"agree": 4, "disagree": 0}, "on_each_pair's_order": {"agree": 6, "disagree": 0}}, "r²SCAN against r²SCAN+rVV10": {"on_each_member's_sign": {"agree": 4, "disagree": 0}, "on_each_pair's_order": {"agree": 6, "disagree": 0}, "mean_difference": -0.0375, "mean_absolute_difference_as_percent_of_the_mean_size": 1.1, "mean_absolute_difference_in_changes_between_members_as_percent_of_their_mean_size": 13.0}, "PBEsol against r²SCAN+rVV10": {"on_each_member's_sign": {"agree": 4, "disagree": 0}, "on_each_pair's_order": {"agree": 6, "disagree": 0}, "mean_difference": 0.577, "mean_absolute_difference_as_percent_of_the_mean_size": 6.1, "mean_absolute_difference_in_changes_between_members_as_percent_of_their_mean_size": 13.8}, "LDA against r²SCAN+rVV10": {"on_each_member's_sign": {"agree": 4, "disagree": 0}, "on_each_pair's_order": {"agree": 6, "disagree": 0}, "mean_difference": -0.025, "mean_absolute_difference_as_percent_of_the_mean_size": 4.1, "mean_absolute_difference_in_changes_between_members_as_percent_of_their_mean_size": 44.3}}}, {"quantity": "the wurtzite phase's e33, in C/m²", "methods_and_checks": ["DFT, for one domain at 0 K, from structures that the learned potential PET-MAD proposed. Each functional has its own relaxations. Against measurements, the constants e of stress-free cells in r²SCAN+rVV10 had errors of −13 to +24% (14 values) in AlN and its alloys."], "members": [{"member": "n = 0 (Al48N48)", "r²SCAN+rVV10": 1.03, "r²SCAN": 0.98, "PBEsol": 1.08, "LDA": 1.14}, {"member": "n = 2 (Al46B2N48)", "r²SCAN+rVV10": 0.93, "r²SCAN": 0.88, "PBEsol": 1.01, "LDA": 1.08}, {"member": "n = 4 (Al44B4N48)", "r²SCAN+rVV10": 0.7, "r²SCAN": 0.63, "PBEsol": 0.88, "LDA": 0.95}, {"member": "n = 8 (Al40B8N48)", "note": "Its own record lists a doubt. The wurtzite phase's ions don't respond linearly to strains of ±0.5% in r²SCAN+rVV10, so its linear values may hold only for much smaller ones.", "r²SCAN+rVV10": -0.43, "r²SCAN": -0.23, "PBEsol": -0.77, "LDA": 0.24}], "agreement": {"margin": 0.015, "all methods": {"on_each_member's_sign": {"agree": 3, "disagree": 1}, "on_each_pair's_order": {"agree": 6, "disagree": 0}}, "r²SCAN against r²SCAN+rVV10": {"on_each_member's_sign": {"agree": 4, "disagree": 0}, "on_each_pair's_order": {"agree": 6, "disagree": 0}, "mean_difference": 0.0075, "mean_absolute_difference_as_percent_of_the_mean_size": 12.0, "mean_absolute_difference_in_changes_between_members_as_percent_of_their_mean_size": 17.6}, "PBEsol against r²SCAN+rVV10": {"on_each_member's_sign": {"agree": 4, "disagree": 0}, "on_each_pair's_order": {"agree": 6, "disagree": 0}, "mean_difference": -0.0075, "mean_absolute_difference_as_percent_of_the_mean_size": 21.0, "mean_absolute_difference_in_changes_between_members_as_percent_of_their_mean_size": 34.5}, "LDA against r²SCAN+rVV10": {"on_each_member's_sign": {"agree": 3, "disagree": 1}, "on_each_pair's_order": {"agree": 6, "disagree": 0}, "mean_difference": 0.295, "mean_absolute_difference_as_percent_of_the_mean_size": 38.2, "mean_absolute_difference_in_changes_between_members_as_percent_of_their_mean_size": 38.6}}}, {"quantity": "the wurtzite phase's d33 with its plane clamped, in pm/V", "methods_and_checks": ["DFT, for one domain at 0 K, from structures that the learned potential PET-MAD proposed. Each functional has its own relaxations. Against measurements, the constants d of stress-free cells in r²SCAN+rVV10 had errors of −22 to +28% (9 values) in AlN and its alloys."], "members": [{"member": "n = 0 (Al48N48)", "r²SCAN+rVV10": 2.17, "r²SCAN": 2.08, "PBEsol": 2.45, "LDA": 2.47}, {"member": "n = 2 (Al46B2N48)", "r²SCAN+rVV10": 1.93, "r²SCAN": 1.85, "PBEsol": 2.26, "LDA": 2.29}, {"member": "n = 4 (Al44B4N48)", "r²SCAN+rVV10": 1.48, "r²SCAN": 1.35, "PBEsol": 1.96, "LDA": 2.03}, {"member": "n = 8 (Al40B8N48)", "note": "Its own record lists a doubt. The wurtzite phase's ions don't respond linearly to strains of ±0.5% in r²SCAN+rVV10, so its linear values may hold only for much smaller ones.", "r²SCAN+rVV10": -1.03, "r²SCAN": -0.52, "PBEsol": -2.28, "LDA": 0.56}], "agreement": {"margin": 0.05, "all methods": {"on_each_member's_sign": {"agree": 3, "disagree": 1}, "on_each_pair's_order": {"agree": 6, "disagree": 0}}, "r²SCAN against r²SCAN+rVV10": {"on_each_member's_sign": {"agree": 4, "disagree": 0}, "on_each_pair's_order": {"agree": 6, "disagree": 0}, "mean_difference": 0.0525, "mean_absolute_difference_as_percent_of_the_mean_size": 12.3, "mean_absolute_difference_in_changes_between_members_as_percent_of_their_mean_size": 19.2}, "PBEsol against r²SCAN+rVV10": {"on_each_member's_sign": {"agree": 4, "disagree": 0}, "on_each_pair's_order": {"agree": 6, "disagree": 0}, "mean_difference": -0.04, "mean_absolute_difference_as_percent_of_the_mean_size": 35.4, "mean_absolute_difference_in_changes_between_members_as_percent_of_their_mean_size": 52.1}, "LDA against r²SCAN+rVV10": {"on_each_member's_sign": {"agree": 3, "disagree": 1}, "on_each_pair's_order": {"agree": 6, "disagree": 0}, "mean_difference": 0.7, "mean_absolute_difference_as_percent_of_the_mean_size": 42.4, "mean_absolute_difference_in_changes_between_members_as_percent_of_their_mean_size": 40.4}}}, {"quantity": "the wurtzite phase's thickness coupling kt², in %", "methods_and_checks": ["DFT, for one domain at 0 K, from structures that the learned potential PET-MAD proposed. Each functional has its own relaxations. Against measurements, the coupling of stress-free cells in r²SCAN+rVV10 had errors of −4 to +94% (7 values) in AlN and its alloys."], "members": [{"member": "n = 0 (Al48N48)", "r²SCAN+rVV10": 2.8, "r²SCAN": 2.6, "PBEsol": 3.1, "LDA": 3.4}, {"member": "n = 2 (Al46B2N48)", "r²SCAN+rVV10": 2.2, "r²SCAN": 2.0, "PBEsol": 2.7, "LDA": 3.0}, {"member": "n = 4 (Al44B4N48)", "r²SCAN+rVV10": 1.2, "r²SCAN": 1.0, "PBEsol": 1.9, "LDA": 2.3}, {"member": "n = 8 (Al40B8N48)", "note": "Its own record lists a doubt. The wurtzite phase's ions don't respond linearly to strains of ±0.5% in r²SCAN+rVV10, so its linear values may hold only for much smaller ones.", "r²SCAN+rVV10": 0.4, "r²SCAN": 0.1, "PBEsol": 1.6, "LDA": 0.1}], "agreement": {"margin": 0.15, "all methods": {"on_each_member's_sign": {"agree": 3, "disagree": 0, "too_close_to_tell": 1}, "on_each_pair's_order": {"agree": 6, "disagree": 0}}, "r²SCAN against r²SCAN+rVV10": {"on_each_member's_sign": {"agree": 3, "disagree": 0, "too_close_to_tell": 1}, "on_each_pair's_order": {"agree": 6, "disagree": 0}, "mean_difference": -0.225, "mean_absolute_difference_as_percent_of_the_mean_size": 13.6, "mean_absolute_difference_in_changes_between_members_as_percent_of_their_mean_size": 3.7}, "PBEsol against r²SCAN+rVV10": {"on_each_member's_sign": {"agree": 4, "disagree": 0}, "on_each_pair's_order": {"agree": 6, "disagree": 0}, "mean_difference": 0.675, "mean_absolute_difference_as_percent_of_the_mean_size": 40.9, "mean_absolute_difference_in_changes_between_members_as_percent_of_their_mean_size": 35.4}, "LDA against r²SCAN+rVV10": {"on_each_member's_sign": {"agree": 3, "disagree": 0, "too_close_to_tell": 1}, "on_each_pair's_order": {"agree": 6, "disagree": 0}, "mean_difference": 0.55, "mean_absolute_difference_as_percent_of_the_mean_size": 42.4, "mean_absolute_difference_in_changes_between_members_as_percent_of_their_mean_size": 53.7}}}, {"quantity": "the wurtzite phase's C33, in GPa", "methods_and_checks": ["DFT, for one domain at 0 K, from structures that the learned potential PET-MAD proposed. Each functional has its own relaxations. Against measurements, the stiffness of stress-free cells in r²SCAN+rVV10 had errors of −16 to +14% (19 values) in AlN and its alloys."], "members": [{"member": "n = 0 (Al48N48)", "r²SCAN+rVV10": 475.0, "r²SCAN": 473.0, "PBEsol": 441.0, "LDA": 463.0}, {"member": "n = 2 (Al46B2N48)", "r²SCAN+rVV10": 480.0, "r²SCAN": 477.0, "PBEsol": 448.0, "LDA": 470.0}, {"member": "n = 4 (Al44B4N48)", "r²SCAN+rVV10": 473.0, "r²SCAN": 468.0, "PBEsol": 448.0, "LDA": 471.0}, {"member": "n = 8 (Al40B8N48)", "note": "Its own record lists a doubt. The wurtzite phase's ions don't respond linearly to strains of ±0.5% in r²SCAN+rVV10, so its linear values may hold only for much smaller ones.", "r²SCAN+rVV10": 416.0, "r²SCAN": 431.0, "PBEsol": 339.0, "LDA": 436.0}], "agreement": {"margin": 1.5, "all methods": {"on_each_member's_sign": {"agree": 4, "disagree": 0}, "on_each_pair's_order": {"agree": 4, "disagree": 1, "too_close_to_tell": 1}}, "r²SCAN against r²SCAN+rVV10": {"on_each_member's_sign": {"agree": 4, "disagree": 0}, "on_each_pair's_order": {"agree": 6, "disagree": 0}, "mean_difference": 1.25, "mean_absolute_difference_as_percent_of_the_mean_size": 1.4, "mean_absolute_difference_in_changes_between_members_as_percent_of_their_mean_size": 31.4}, "PBEsol against r²SCAN+rVV10": {"on_each_member's_sign": {"agree": 4, "disagree": 0}, "on_each_pair's_order": {"agree": 4, "disagree": 1, "too_close_to_tell": 1}, "mean_difference": -42.0, "mean_absolute_difference_as_percent_of_the_mean_size": 9.1, "mean_absolute_difference_in_changes_between_members_as_percent_of_their_mean_size": 81.4}, "LDA against r²SCAN+rVV10": {"on_each_member's_sign": {"agree": 4, "disagree": 0}, "on_each_pair's_order": {"agree": 4, "disagree": 1, "too_close_to_tell": 1}, "mean_difference": -1.0, "mean_absolute_difference_as_percent_of_the_mean_size": 2.4, "mean_absolute_difference_in_changes_between_members_as_percent_of_their_mean_size": 53.6}}}]}